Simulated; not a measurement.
{"formula": "Ca2CrH6", "space_group": "Fm-3m", "property": "magnetocrystalline anisotropy and orbital moments", "method": {"name": "r²SCAN with spin–orbit coupling, in the projected form, by second variation, summed by tetrahedra", "program": "dft", "known_error": "On 20 ferromagnetic metals in our tests, given their measured structures and orders, it had the measured easy direction for 16 and the anisotropy constant within a factor of two for 10, but another order can reverse its sign. r²SCAN has no unique form for spins that can tilt. On 60 random magnets with small cells, in the DFT code but with smearing, older PAW data and coarser k-meshes, the spin–orbit part in its multicollinear form, which we trust less, differed from the projected form's by a median of 21%, and had the other sign for 6. In the projected form, second variation came within 10% of self-consistent runs for 56 of the 58 of those that had both."}, "notes": ["The anisotropy is for 0 K, and includes the dipolar energy. We haven't tested the orbital moments against measurements.", "The remaining notes are on the crystal's structure and ground state.", "r²SCAN can give a metal moments that are too large, or that the real one lacks, and can choose the wrong order.", "r²SCAN puts the magnetic metals Cr, Fe and Co too low in energy beside many of their compounds, so this crystal's energy above the hull may be too high."], "caution": "The crystal's structure or ground state is in some doubt; see the notes after the results.", "values": {"anisotropy_constant_MJ_per_m3": -0.26, "anisotropy_energy_meV_per_magnetic_atom": -0.15, "easy_plane_at_right_angles_to": "c", "direction_is_clear_of_the_k_point_error": true, "field_that_turns_it_out_of_the_plane_T": 2.6, "spin_magnetisation_T": 0.25, "orbital_moments_μB": {"spins along c": {"Cr": -0.001}, "spins along a": {"Cr": 0.004}}}, "structure": {"cell": {"a": 7.189}, "sites": [["Ca", "8c", 0.25, 0.25, 0.25], ["Cr", "4a", 0, 0, 0], ["H", "24e", 0.2383, 0, 0]], "relaxed_in": "r²SCAN", "starting_structure": "a calculated one, made by putting other elements into a structure from the Materials Project or the Crystallography Open Database and relaxing it with the learned potential PET-OMat"}, "ground_state": {"method": "r²SCAN", "program": "dft", "energy_above_hull_meV_per_atom": 8, "magnetic_order": "ferromagnetic"}, "notes_on_the_results": {"notes": ["Spin–orbit coupling is added to the collinear state by second variation. In r²SCAN the spin moments within atomic spheres are Cr 1.37 μB.", "The spins lie in the plane at right angles to c. Along c they cost 0.152 meV per magnetic atom more, so K = −0.263 MJ/m³, to within about 0.006 from the k-points and how they are summed. The order has less symmetry than the crystal, and these directions are for one of its domains.", "In meV per magnetic atom, the energy along a less that along c is made of −0.153 from spin–orbit coupling in second variation with smearing, −0.006 from removing the smearing and +0.007 from the dipolar fields between the atoms (without a sample's shape). Half the change in each element's spin–orbit energy is Ca +0.016, Cr −0.170, H +0.000. That splits what two elements cause together equally between them, and would add up to the first part if second order were exact.", "Orbital moments are means over a site's atoms, projected on orthogonalised (Löwdin) atomic orbitals, in second variation, and positive where parallel to the atom's spin.", "As a magnet it has no easy axis, and so no magnetic hardness.", "The dipolar part is summed over the spin density of the run without spin–orbit coupling. It leaves out each atom's field on itself, taking an atom to be all the points that lie nearest to it. With touching spheres as the atoms, it would be +0.009 meV per magnetic atom, in place of +0.007.", "In its projected form, r²SCAN sees the spin density only along the direction that is being tested, so a tilt of the spins away from that direction has no exchange field.", "By the DFT code's own check, the state without spin–orbit coupling may be unstable. No lower one was sought, and it could have another anisotropy.", "The finest k-mesh has 1,728 points. The directions' energies are summed on it by tetrahedra, which have no smearing but converge more slowly with the k-mesh. The density, the spin and orbital moments and the elements' shares have a Gaussian smearing of 0.1 eV. The PAW data and the cutoff, of 561 eV, are the defaults of the DFT code.", "The remaining notes are on the crystal's structure and ground state.", "A distortion to a lower symmetry strains the crystal by up to 2.0% and shifts atoms by up to 0.04 Å, which is averaged out in the structure that is given."]}, "run_times": {"this_property": ["r²SCAN single point (18 atoms, 216 k-points, spin-polarised): 24 s on 4 vCPUs (Intel Xeon).", "NumPy and SciPy, dipolar sum over the spin density: 12 s on 4 vCPUs (Intel Xeon).", "r²SCAN single point with force-theorem magnetic anisotropy, continued from the converged state (18 atoms, 216 k-points, 1,728-point k-mesh for the non-self-consistent bands, spin-polarised): 4.5 min on 4 vCPUs (Intel Xeon).", "Together these used 20 vCPU-minutes."]}}